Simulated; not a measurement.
{"step": "SiH2CH3* → SiHCH3* + H*", "face": "MnP-type RhSi(011)", "about": "Part of a network of reactions for the thermal atomic layer deposition of RhSi on itself. The slab was cut from the crystal at rev-vdW-DF2's lattice (a = 5.570, b = 3.107, c = 6.393 Å), and is 7.0 Å thick, with its lowest 50% of atoms held and Si outermost. In rev-vdW-DF2 it had the lowest surface energy of 38 endings of 9 low-index faces that aren't polar, each in its smallest cell, at chemical potentials midway between those of the film's equilibria with its two neighbouring solids. In rev-vdW-DF2's tests of this slab with Cl, CO and an adatom, a finer k-mesh than the energies' moved an energy of adsorption by up to 0.02 eV (1.2%), and more held layers by 0.05 eV (3.8%), where the percentages are of those energies' mean size. The film is taken to be this form of the crystal, though it may grow in another, or be amorphous.", "method": "Plane-wave PAW DFT in our DFT code. rev-vdW-DF2 made the structures and vibrations, from starts that learned potentials proposed, and r²SCAN+rVV10, optB88-vdW and RPBE are single points on those structures. optB88-vdW is close kin to rev-vdW-DF2, so their agreement shows little, and RPBE has no dispersion, so it binds large fragments too weakly. A star marks what is adsorbed. Each fragment is alone in its cell on a clean face, where a film that grows is crowded and rough. Energies are electronic, with no zero-point energy unless they say so. The slab is Rh48Si48, with its lowest 48 atoms held, in a cell of 1.58 nm² by 25 Å, with a dipole correction. Its k-mesh is 2×2 shifted for structures and 2×2 shifted for energies, which are extrapolated from a Gaussian smearing of 0.2 eV. Each energy had a search for lower electronic states. rev-vdW-DF2's also tested for a magnet, and the other methods have spin only where it found one. Wavenumbers are with the slab held still, so by the reduced mass the stretch of a bond to one of its atoms is too low, by up to about half where that atom is much the lighter. Reactants and products are each at their lowest found, and apart, from runs that aren't among those timed here. Atoms count as bonded within 1.22 times the sum of their covalent radii plus 0.1 Å, and hollows of different stacking aren't told apart.", "search": "The learned potential PET-MAD began 18 scans and 40 guesses with the bonds half made, and refined the lowest, which it also tried at 24 other places. Another learned potential climbed from 32 copies of the lowest tops. DFT tried 3 of the lowest paths, and a lower one may exist. Moves between sites and conformers are taken to be faster than the step. One calculator jumped between all these structures, which is the likely cause of any warning on its trajectory's energy.", "known_errors": ["Against 15 barriers of small molecules on Ru, Rh, Ir and NiAl, derived from measurements (three are those of functionals that match molecular beams, one of them RPBE), the mean absolute error was 0.41 eV (46% of the mean size) in rev-vdW-DF2, 0.50 (55%) in r²SCAN+rVV10, 0.35 (39%) in optB88-vdW and 0.16 (18%) in RPBE. On average rev-vdW-DF2 put the 7 from the gas 0.56 eV (77%) too low, the 5 splittings on the surface 0.29 eV (31%) too low and the 3 recombinations 0.28 eV (22%) too high. In rev-vdW-DF2, 29 differences between them of over 0.2 eV (0.87 on average) were 58% off, and 86% had the right sign. So rev-vdW-DF2 missed our pass mark (0.2 eV and 25%, with differences under 50% off and 85% right in sign). RPBE met it. Trends between faces are barely tested. No measured case had a halogen, a precursor or a large ligand, or was on Mo or a silicide.", "A random 162 steps were searched again on PET-MAD alone, about three times as hard and from another seed. In rev-vdW-DF2 its top was over 0.1 eV lower (about 14% of a typical barrier) in 24, and that much higher in 11. Only 10 of the lower ones were converged saddles that lead to the products, and those were at most 0.5 eV lower.", "As a test of the program alone, VASP made r²SCAN+rVV10 single points on the same structures for 1099 steps of smaller fragments without spin. Its barriers differed from our DFT code's by a mean 0.004 eV (0.6% of their mean size), and by at most 0.03."], "outcome": "The top is a saddle that was converged on DFT's forces, with a negative curvature along its mode. DFT relaxations from its two sides gave the structures before and after it. Those could stop at 0.05 eV/Å, so either may be a shelf and no true minimum.", "top_above_the_reactants_eV": {"rev-vdW-DF2": 0.18, "r²SCAN+rVV10": 0.17, "optB88-vdW": 0.17, "RPBE": 0.18, "range": "0.01 eV, 6% of their mean size (0.01 eV without RPBE)"}, "reaction_energy_eV": {"rev-vdW-DF2": -0.1, "r²SCAN+rVV10": -0.11, "optB88-vdW": -0.15, "RPBE": -0.11, "range": "0.05 eV, 43% of their mean size (0.05 eV without RPBE)", "signs": "agree"}, "rates": {"about": "By transition-state theory, at kT/h over the highest in free energy of the top and the two sides, with no tunnelling, diffusion or count of equivalent paths. Where two fragments meet, a constant is per site, and is to be multiplied by both coverages. The adsorbate's atoms vibrate harmonically on a rigid slab, with imaginary modes and those under 50 cm⁻¹ raised to that, which understates the entropy of what is loosely bound.", "°C": [200, 300, 400], "forward": {"rev-vdW-DF2_zero_point_change_to_the_top_eV": -0.04, "rev-vdW-DF2_prefactor_over_the_top_at_300_°C_per_s": "6.0e+12", "log10_rate_constant_per_s": {"rev-vdW-DF2": [11.3, 11.6, 11.8], "r²SCAN+rVV10": [11.4, 11.7, 11.9], "optB88-vdW": [11.3, 11.6, 11.8], "RPBE": [11.2, 11.6, 11.8], "range": [0.2, 0.1, 0.1], "range_without_RPBE": [0.1, 0.1, 0.1]}}, "backward": {"rev-vdW-DF2_zero_point_change_to_the_top_eV": -0.04, "rev-vdW-DF2_prefactor_over_the_top_at_300_°C_per_s": "4.4e+12", "log10_rate_constant_per_s": {"rev-vdW-DF2": [10.0, 10.5, 10.8], "r²SCAN+rVV10": [10.0, 10.5, 10.8], "optB88-vdW": [9.6, 10.1, 10.5], "RPBE": [9.9, 10.4, 10.7], "range": [0.4, 0.4, 0.3], "range_without_RPBE": [0.4, 0.4, 0.3]}}}, "in_rev-vdW-DF2": {"apart": {"SiH2CH3*": "Si to 2 Rh; H to 1 Rh", "SiHCH3*": "Si to 2 Rh", "H*": "H to 1 Si"}, "along_the_path": {"before": {"eV_against_the_top_on_the_structures_mesh": -0.18, "parting_Si5–H6_Å": 1.52, "bonded": "Si to 2 Rh; H to 1 Rh"}, "top": {"eV_against_the_top_on_the_structures_mesh": 0.0, "parting_Si5–H6_Å": 1.93, "bonded": "Si to 2 Rh and 1 Si; H to 1 Si"}, "after": {"eV_against_the_top_on_the_structures_mesh": -0.28, "parting_Si5–H6_Å": 3.04, "bonded": "Si to 2 Rh; H to 1 Si"}}, "at_the_top": {"bonds_to_the_slab_Å": {"Si5–Rh(s)": [2.35, 2.56], "Si5–Si(s)": [2.73], "H6–Si(s)": [1.6]}, "own_bonds_Å": {"C1–H2": 1.1, "C1–H3": 1.1, "C1–H4": 1.1, "C1–Si5": 1.88, "Si5–H7": 1.51}, "bader_charge_e": -0.03, "bader_charges_e": {"C1": -0.72, "H2": 0.03, "H3": 0.03, "H4": 0.03, "Si5": 1.87, "H6": -0.64, "H7": -0.61}, "work_function_eV": {"clean": 4.84, "with_it": 4.57}, "d_band_centre_of_the_bonded_atoms_when_clean_eV": -2.06, "largest_move_of_a_slab_atom_Å": 0.21, "wavenumbers_cm-1": "155i 102 115 146 167 255 274 628 658 683 732 785 831 1223 1393 1395 1589 2053 2932 3005 3027", "structure_Å": "C1 0.00 0.00 2.72; H2 0.79 0.69 2.40; H3 -0.90 0.60 2.94; H4 0.31 -0.51 3.64; Si5 -0.35 -1.22 1.34; H6 -2.21 -1.65 1.68; H7 -0.24 -2.62 1.89; Rh(s) -0.85 -0.34 -0.78; Rh(s) 1.16 -2.25 -0.45; Si(s) -2.82 -1.51 0.20"}}, "run_times": ["a search for a fragment's poses with the learned potential PET-MAD (103 atoms): 192 s on 16 vCPUs (AMD EPYC).", "a search for a step's saddles with the learned potential PET-MAD (103 atoms): 1,159 s on 16 vCPUs (Intel Xeon).", "rev-vdW-DF2 search for a saddle and its ends in our DFT code, with the learned potential PET-MAD choosing the steps (103 atoms): 1,215 s on 16 vCPUs (Intel Xeon).", "rev-vdW-DF2 relaxation of a slab in our DFT code (96 atoms): 34 s on 16 vCPUs (AMD EPYC).", "rev-vdW-DF2 single point on a slab in our DFT code, with a search for lower electronic states, 3 runs (96 to 103 atoms): 30 to 253 s each on 16 vCPUs (AMD EPYC).", "r²SCAN+rVV10 single point on a slab in our DFT code, with a search for lower electronic states, 2 runs (96 to 103 atoms): 138 to 379 s each on 16 vCPUs (AMD EPYC, Intel Xeon).", "optB88-vdW single point on a slab in our DFT code, with a search for lower electronic states, 2 runs (96 to 103 atoms): 26 to 112 s each on 16 vCPUs (AMD EPYC, Intel Xeon).", "RPBE single point on a slab in our DFT code, with a search for lower electronic states, 2 runs (96 to 103 atoms): 19 to 75 s each on 16 vCPUs (AMD EPYC, Intel Xeon).", "searches for saddles and their ends with a learned potential, and not DFT (103 atoms): 22 s on one shared H100.", "rev-vdW-DF2 force constants of an adsorbate by finite differences in our DFT code, 2 runs (103 atoms): 394 to 481 s each on 16 vCPUs (AMD EPYC)."]}